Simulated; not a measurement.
{"what": "Decomposition of CO in the gas", "formula": "CO", "about": "The first step by which one uncharged molecule falls into two, in the gas, which competes with atomic layer deposition. Routes of several steps, chains of radicals, reactions between molecules and those on surfaces weren't searched, and any of them can be far faster. The molecule is a precursor, a co-reactant or a possible by-product of a cycle that deposits a conductor, and may never have been made. Formulas show which atoms are joined, and no multiple bonds.", "method": {"program": "Our DFT code, in Gaussian basis sets, with all electrons and scalar relativity (X2C), but for the values that are marked as in plane waves.", "search": "The learned potential OrbMol-v2 searched each species' shapes, conformers and spins. It also ranked the breaking of every bond outside a ring, and the usual eliminations, in which an atom or group moves through a ring of up to six to another that then leaves. It sought the saddles of up to six with low products. DFT followed the loss of each ligand from a metal, and what the potential found likeliest of the rest. Retro-ene steps, those that break two bonds of a ring, and most within one alkyl group weren't searched.", "structures": "The lowest few forms of each low spin, and the saddles, were relaxed in PBE0-D3(BJ), which also gave the harmonic vibrations. That used x2c-TZVPPall on C and H, and the energies' basis on other atoms.", "energies": "Single points on those structures, each with a search for lower electronic states, in x2c-TZVPPall (quadruple zeta from K on) with added diffuse functions, and with no counterpoise correction. Open shells are unrestricted, and so is a singlet where that lowers it. Each species has the spin that is lowest in ωB97M-V, which is the main method, and a saddle has the molecule's. ωB97M(2) is a double hybrid, which can fail badly for a partly filled d shell.", "CCSD(T)": "On restricted Hartree–Fock orbitals, in x2c-TZVPPall, plus MP2's change on going to x2c-QZVPPall with added diffuse functions. Hf to Hg instead have cc-pwCVTZ-PP and cc-pwCVQZ-PP, with core potentials. The valence is correlated, with any shells just under it. It isn't extrapolated to a complete basis.", "ωB97M-V in PySCF": "A repeat in a second code, PySCF, on the same structures, in def2-TZVPPD, which has core potentials beyond Kr and otherwise no relativity.", "plane_waves": "Four functionals that are used on metals' surfaces are shown for comparison, and enter no rate. They are PAW single points on the same structures and spins, with 10 Å or more between periodic images, and cutoffs centred on 510 or 570 eV. RPBE has no dispersion, and optB88-vdW is close kin to rev-vdW-DF2, so their agreement shows little.", "thermal_terms": "An ideal gas of rigid rotors with unscaled harmonic vibrations, in one conformer. The entropy of modes under about 100 cm⁻¹ is damped by Grimme's formula. All the methods share these terms, and the spin–orbit shift.", "charges_and_bond_orders": "Intrinsic charges come from our DFT code's own form of intrinsic atomic orbitals, and bond orders are Wiberg–Mayer indices in similar orbitals.", "rates": "A channel with a saddle has transition-state theory's rate, with no tunnelling. One without is a rough ceiling, as no path was calculated: the equilibrium constant, times the rate at which its products would rejoin at every collision of hard spheres 5 Å across. That ceiling and kT/h cap every channel. A barrier to rejoining, a change of spin or the need to line up can make the real rate lower by powers of ten. Each is then slowed to 100 Pa of N2 by Lindemann and Hinshelwood's formula, with strong collisions and harmonic states. They're forward rates alone, and an error of 10 kJ/mol changes one 8-fold at 300 °C. The shared entropies' error can be tenfold too, and isn't in the spread."}, "check_against_measurements": "On 36 measured main-group bond enthalpies (nearly all to H, halogens or alkyls, and none of them to Ga or In), ωB97M-V is off by a mean of 10 kJ/mol (3.1%), and passes the marks that were set beforehand. Those had too few cases like this molecule's fastest channel to check it. Against 5 measured rates of silanes' and aluminium alkyls' eliminations at high pressure, the rates were off by a mean factor of 18.1 in ωB97M-V, 19.8 in PBE0-D3(BJ) and 86.0 in r²SCAN-D4. As free-energy barriers, in ωB97M-V, 8 differences between them of over 0.2 eV (0.68 on average) were 29% off, and 100% had the right sign. So ωB97M-V missed our pass mark (tenfold, with differences under 50% off and 85% right in sign). No transition metal's rate was checked, nor the slowing at low pressure.", "searched": {"starts_of_the_molecule": 14, "channels_ranked_by_the_learned_potential": 1, "saddles_sought": 0, "saddles_that_it_found": 0}, "channels": [{"reaction": "CO → C + O", "how": "a covalent bond breaks", "products_less_the_molecule": {"enthalpy_at_298_K_kJ_per_mol": {"ωB97M-V": 1078.7, "PBE0-D3(BJ)": 1059.1, "r²SCAN-D4": 1058.4, "ωB97M(2)": 1075.2, "CCSD(T)": 1059.3, "ωB97M-V in PySCF": 1078.3}, "agreement": "They agree on its sign, and span 20 kJ/mol, or 2% of ωB97M-V's.", "the_same_in_plane_waves": {"rev-vdW-DF2": 1104.4, "r²SCAN+rVV10": 1062.3, "optB88-vdW": 1088.8, "RPBE": 1069.7}, "spin–orbit_shift_within_those_kJ_per_mol (only degenerate radicals' and atoms' first-order lowering)": -1.3, "PBE0-D3(BJ)_entropy_at_298_K_and_1_bar_J_per_mol_K": 122}, "ceiling_on_the_forward_rate_at_300_°C": {"log10_per_s_in_100_Pa_of_N2": {"ωB97M-V": -90.9, "PBE0-D3(BJ)": -89.1, "r²SCAN-D4": -89.1, "ωB97M(2)": -90.6, "CCSD(T)": -89.2}, "in_ωB97M-V": {"at_high_pressure": {"log10_per_s": -81.7, "Arrhenius_energy_kJ_per_mol": 1080, "log10_of_the_prefactor_per_s": 16.7}, "log10_of_the_share_of_10_Pa_of_this_reactant_that_this_step_alone_would_split_at_equilibrium": -43.9}}}], "these_channels_together": {"conditions": "10 Pa of the vapour in 100 Pa of N2. In ωB97M-V at 300 °C the fastest is CO → C + O, which has only a ceiling. It's for single molecules, with no oligomer counted.", "fastest_of_them_at_300_°C": "the same in every method", "log10_of_the_ceiling_on_the_forward_rate_per_s": {"100 °C": {"ωB97M-V": -143.3, "PBE0-D3(BJ)": -140.5, "r²SCAN-D4": -140.4, "ωB97M(2)": -142.8, "CCSD(T)": -140.6}, "200 °C": {"ωB97M-V": -111.6, "PBE0-D3(BJ)": -109.4, "r²SCAN-D4": -109.3, "ωB97M(2)": -111.2, "CCSD(T)": -109.4}, "300 °C": {"ωB97M-V": -90.9, "PBE0-D3(BJ)": -89.1, "r²SCAN-D4": -89.1, "ωB97M(2)": -90.6, "CCSD(T)": -89.2}, "400 °C": {"ωB97M-V": -76.4, "PBE0-D3(BJ)": -74.9, "r²SCAN-D4": -74.8, "ωB97M(2)": -76.1, "CCSD(T)": -74.9}}, "spread_across_methods_in_powers_of_ten": {"100 °C": 2.9, "200 °C": 2.2, "300 °C": 1.9, "400 °C": 1.6}, "°C_at_which_the_ceiling_on_the_forward_rate_reaches_0.01_per_s": {"ωB97M-V": "over 800", "PBE0-D3(BJ)": "over 800", "r²SCAN-D4": "over 800", "ωB97M(2)": "over 800", "CCSD(T)": "over 800"}, "°C_at_which_CO → C + O_alone_would_split_1%_of_10_Pa_of_its_reactant_at_equilibrium": {"ωB97M-V": "over 800", "PBE0-D3(BJ)": "over 800", "r²SCAN-D4": "over 800", "ωB97M(2)": "over 800", "CCSD(T)": "over 800"}}, "species": [{"species": "CO", "spin_in_ωB97M-V": "singlet", "in_PBE0-D3(BJ)": {"bond_lengths_Å": {"C–O": [1.12]}, "dipole_moment_D": 0.12, "highest_filled_level_eV": -10.72, "orbital_gap_eV": 10.01, "zero_point_energy_kJ_per_mol": 13.4, "entropy_at_298_K_J_per_mol_K": 198, "atoms_Å": "C 0.000 0.000 0.000; O -1.112 0.001 -0.160"}}, {"species": "C", "spin_in_ωB97M-V": "triplet", "other_low_spins'_electronic_energies_over_it_kJ_per_mol": {"broken-symmetry singlet": {"ωB97M-V": 63.8, "PBE0-D3(BJ)": 39.5, "r²SCAN-D4": 50.2, "ωB97M(2)": 69.1}}}, {"species": "O", "spin_in_ωB97M-V": "triplet", "other_low_spins'_electronic_energies_over_it_kJ_per_mol": {"broken-symmetry singlet": {"ωB97M-V": 85.8, "PBE0-D3(BJ)": 72.3, "r²SCAN-D4": 61.5, "ωB97M(2)": 87.5}}}], "relaxed_again_in_plane_waves": {"method": "From the same search, relaxed in rev-vdW-DF2 with the spin held, and with vibrations by finite differences. Its entropy is harmonic, at 1 bar, with softer modes raised to 50 cm⁻¹.", "species": [{"species": "CO", "in_rev-vdW-DF2": {"spin": "singlet", "entropy_at_298_K_J_per_mol_K": 198, "wavenumbers_cm⁻¹_(imaginary_as_negative)": "2130"}}]}, "run_times": ["search over shapes, conformers and spins, with the learned potential OrbMol-v2 (2 atoms): 9 s on 4 vCPUs (Intel Xeon).", "rev-vdW-DF2 relaxations and vibrations in plane waves, in our DFT code (2 atoms): 82 s on 8 vCPUs (AMD EPYC).", "single points in four functionals in plane waves, in our DFT code, 4 runs (1 to 2 atoms): 44 to 184 s each on 8 vCPUs (AMD EPYC).", "PBE0-D3(BJ) relaxations and vibrations, in our DFT code, 3 runs (1 to 2 atoms): 7 to 9 s each on 4 vCPUs (AMD EPYC).", "single points in four functionals, with PBE0's charges and bond orders, in our DFT code, 5 runs (1 to 2 atoms): 4 to 8 s each on 4 vCPUs (AMD EPYC).", "survey of the ways to fall apart, with the learned potential OrbMol-v2 (2 atoms): 24 s on 4 vCPUs (AMD EPYC).", "CCSD(T) in a triple-zeta basis, and MP2 in a quadruple-zeta one, in our DFT code, 3 runs (1 to 2 atoms): 3 to 5 s each on 4 vCPUs (AMD EPYC)."]}